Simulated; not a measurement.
{"property": "segregation of a dopant, solute or vacancy to a planar fault", "host": "Rh", "host_structure": "fcc", "fault": "coherent twin boundary on (1 1 1)", "guest": "Ga on a site of Rh", "series": ["Guests on sites of Rh at the coherent twin boundary on (1 1 1) in fcc Rh"], "definition": "A segregation energy is that of the cell with the guest at a site, less that with it at the reference, 8.8 Å from the fault's middle. A negative one means that the fault binds the guest.", "method": "r²SCAN, with plane waves and PAW, in a fixed periodic cell of 192 sites, in which the faults lie 18 Å apart and the guest 9.3 Å from its images. The learned potential PET-MAD, which knows no charge, relaxed 15 starts, with the guest or its neighbours pushed off each site. r²SCAN relaxed every atom, from each ideal site, keeping each start's symmetry. The plane waves faded out smoothly about a cutoff of 450 eV, with Gaussian smearing of 0.2 eV, and energies are taken to zero width. It was relaxed on 4×4×1 k-points, and its energy is on 7×7×2. The DFT code's search for lower electronic states ran on each final structure, on the coarser mesh, and included magnetic ones. PBEsol and RPBE repeated the main sites as single points on r²SCAN's structures, at 360 and 360 eV. The structures were scaled by 0.995 for PBEsol and 1.014 for RPBE, which brings the pure host to that functional's own volume. There is no spin–orbit coupling, and no vibration or temperature. Neighbours are listed out to 3.28 Å, or to 1.22 times the nearest one's distance if that is more.", "known_errors": "No segregation energy has been checked directly. The changes that they imply in an intrinsic fault's energy missed their check against four measured alloys of Cu and Ag, with 5 to 10% of solute: all fell, as measured, but the median error was 75% (8 mJ/m²), and the three of Cu fell too far. Wider or longer cells, or denser k-meshes, moved the energies of ten substitutional solutes in nonmagnetic elemental metals by 0.005 eV (5%) on average, and at most by 0.02. Larger cells weren't tried in compounds. A search with three times the starts and no symmetry changed one of 13 cases drawn at random, none of them an interstitial, by over 0.01 eV. That was Ni in TiN, by 0.06, which can leave its site in several directions. A metal's expansion is an estimate, corrected by the finer mesh's stress and a guessed stiffness, and can differ by 0.05 Å from its relaxed structure's.", "segregation_energy_on_the_site_nearest_the_fault's_middle_eV": {"r2SCAN": -0.064, "PBEsol": -0.076, "RPBE": -0.061}, "agreement": "The methods agree on the sign. They span 0.015, or 22% of their mean size.", "lowest_site_near_the_fault": {"height_ang": -2.2, "segregation_energy_eV": {"r2SCAN": -0.066, "PBEsol": -0.056, "RPBE": -0.052}}, "sites": [{"height_ang": 0.0, "segregation_energy_eV": {"r2SCAN": -0.064, "PBEsol": -0.076, "RPBE": -0.061}, "r2SCAN": {"without_the_guest": {"stacking": "hexagonal", "neighbours_ang": "6 Rh at 2.688, 6 Rh at 2.693", "bader_charge_e": -0.01}, "neighbours_ang": "12 Rh at 2.686", "move_off_the_site_ang": 0.0, "bader_charge_e": 0.67, "segregation_on_the_coarser_mesh_eV": -0.071}}, {"height_ang": -2.2, "segregation_energy_eV": {"r2SCAN": -0.066, "PBEsol": -0.056, "RPBE": -0.052}, "r2SCAN": {"without_the_guest": {"stacking": "cubic", "neighbours_ang": "3 Rh at 2.682, 6 Rh at 2.688, 3 Rh at 2.693", "bader_charge_e": 0.01}, "neighbours_ang": "6 Rh at 2.678, 6 Rh at 2.689", "move_off_the_site_ang": 0.01, "bader_charge_e": 0.69, "segregation_on_the_coarser_mesh_eV": -0.09}}, {"height_ang": -4.39, "segregation_energy_eV": {"r2SCAN": 0.012}, "r2SCAN": {"without_the_guest": {"stacking": "cubic", "neighbours_ang": "3 Rh at 2.682, 9 Rh at 2.688", "bader_charge_e": 0.0}, "neighbours_ang": "6 Rh at 2.680, 6 Rh at 2.687", "move_off_the_site_ang": 0.01, "bader_charge_e": 0.68, "segregation_on_the_coarser_mesh_eV": 0.005}}, {"height_ang": -6.58, "segregation_energy_eV": {"r2SCAN": 0.005}, "r2SCAN": {"without_the_guest": {"stacking": "cubic", "neighbours_ang": "12 Rh at 2.688", "bader_charge_e": 0.0}, "neighbours_ang": "6 Rh at 2.680, 6 Rh at 2.692", "move_off_the_site_ang": 0.0, "bader_charge_e": 0.68, "segregation_on_the_coarser_mesh_eV": -0.001}}, {"height_ang": -8.78, "role": "the reference", "stands_at_eV": 0.0, "r2SCAN": {"without_the_guest": {"stacking": "cubic", "neighbours_ang": "12 Rh at 2.688", "bader_charge_e": 0.0}, "neighbours_ang": "6 Rh at 2.680, 6 Rh at 2.691", "move_off_the_site_ang": 0.0, "bader_charge_e": 0.68}}], "change_in_the_fault's_energy_for_each_percent_of_those_sites_mJ_per_m2": {"about": "It's an estimate for dilute guests spread at random, with no segregation. One part sums the energies on the 5 atomic planes of Rh nearest the fault, and is uncertain by about 0.6, from the reference alone. The other is from the fault's own stress, as each per cent changes the lattice by +0.004%, taken as alike along all axes.", "r2SCAN": -4.4, "its_parts": {"from_the_sites": -4.4, "from_the_lattice": 0.0}}, "relaxation_volume_at_the_reference_from_the_cell's_pressure_r2SCAN_ang3": 0.2, "clean_fault_r2SCAN": {"energy_mJ_per_m2": 118, "expansion_along_the_normal_ang": 0.0, "volume_for_each_site_ang3": 13.73}, "perfect_crystal_r2SCAN": {"space_group": "Fm-3m (225)", "unstrained_cell_to_which_the_indices_refer": {"a_ang": 3.801, "b_ang": 3.801, "c_ang": 3.801, "alpha": 90.0, "beta": 90.0, "gamma": 90.0}, "bulk_modulus_at_fixed_shape_and_sites_GPa": 281}, "structures_r2SCAN": {"about": "The atoms are those nearest the guest, in Å from it, with z along the fault's normal.", "cell_ang": [[8.063, -4.655, 0.0], [0.0, 9.311, 0.0], [0.0, 0.0, 35.118]], "at_a_height_of_0.0_ang": ["Ga 0.000 0.000 0.000", "Rh 1.335 2.329 0.000", "Rh 2.684 -0.008 0.000", "Rh -1.349 -2.321 0.000", "Rh 1.349 -2.321 0.000", "Rh -2.684 -0.008 0.000", "Rh -1.335 2.329 0.000", "Rh -1.342 0.775 -2.196", "Rh -1.342 0.775 2.196", "Rh 0.000 -1.550 -2.196", "Rh 0.000 -1.550 2.196", "Rh 1.342 0.775 -2.196", "Rh 1.342 0.775 2.196", "Rh -2.687 -1.551 -2.201", "Rh -2.687 -1.551 2.201", "Rh 2.687 -1.551 -2.201", "Rh 2.687 -1.551 2.201", "Rh 0.000 3.102 -2.201", "Rh 0.000 3.102 2.201", "Rh -1.343 -0.775 -4.385", "Rh -1.343 -0.775 4.385", "Rh 0.000 1.551 -4.385", "Rh 0.000 1.551 4.385", "Rh 1.343 -0.775 -4.385", "Rh 1.343 -0.775 4.385", "Rh 4.030 2.327 0.000", "Rh 0.000 -4.654 0.000", "Rh -4.030 2.327 0.000", "Rh 4.030 0.778 -2.199", "Rh 4.030 0.778 2.199"], "at_the_reference": ["Ga 0.000 0.000 0.000", "Rh 1.340 2.321 0.000", "Rh 2.680 0.000 0.000", "Rh -1.340 -2.321 0.000", "Rh 1.340 -2.321 0.000", "Rh -2.680 0.000 0.000", "Rh -1.340 2.321 0.000", "Rh 1.344 0.776 -2.199", "Rh -1.344 -0.776 2.199", "Rh 1.344 -0.776 2.199", "Rh 0.000 -1.552 -2.199", "Rh 0.000 1.552 2.199", "Rh -1.344 0.776 -2.199", "Rh 2.685 1.550 2.193", "Rh -2.685 -1.550 -2.193", "Rh 0.000 -3.101 2.193", "Rh 2.685 -1.550 -2.193", "Rh -2.685 1.550 2.193", "Rh 0.000 3.101 -2.193", "Rh 4.032 2.328 0.000", "Rh 0.000 4.655 0.000", "Rh 4.032 -2.328 0.000", "Rh 2.692 -3.102 2.194", "Rh 1.341 -3.882 -2.194", "Rh -1.341 3.882 2.194", "Rh -2.692 3.102 -2.194", "Rh 1.343 0.775 4.393", "Rh -1.343 -0.775 -4.393", "Rh 0.000 -1.550 4.393", "Rh 1.343 -0.775 -4.393"]}, "run_times": ["r²SCAN relaxation of the perfect crystal, in the DFT code (1 atoms): 13 s on 8 vCPUs (AMD EPYC).", "r²SCAN relaxation of a fault, with single points of it and of the perfect crystal, in the DFT code (16 atoms): 461 s on 16 vCPUs (AMD EPYC).", "a search of a guest's sites and forms on the learned potential PET-MAD (192 atoms): 67 s on 16 vCPUs (Intel Xeon).", "r²SCAN runs of the wide cell without a guest, in the DFT code, 2 runs (192 atoms): 292 to 958 s each on 16 vCPUs (AMD EPYC, Intel Xeon).", "r²SCAN relaxation and single point of a guest at one site, in the DFT code, 5 runs (192 atoms): 1,093 to 4,768 s each on 32 vCPUs (AMD EPYC, Intel Xeon).", "PBEsol search for the perfect crystal's volume, in the DFT code (1 atoms): 7 s on 8 vCPUs (AMD EPYC).", "PBEsol single points on r²SCAN's structures, in the DFT code, 3 runs (192 atoms): 1,713 to 3,208 s each on 16 vCPUs (AMD EPYC 9755, Intel Xeon).", "RPBE search for the perfect crystal's volume, in the DFT code (1 atoms): 8 s on 8 vCPUs (AMD EPYC).", "RPBE single points on r²SCAN's structures, in the DFT code, 3 runs (192 atoms): 1,748 to 3,370 s each on 16 vCPUs (AMD EPYC 9755, Intel Xeon)."]}